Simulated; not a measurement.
{"formula": "CsPaP2", "space_group": "R-3m", "property": "band gap", "method": {"name": "HSE06, without phonons or spin–orbit coupling, but for the values that name the coupling", "program": "dft", "known_error": "In our three tests on gaps that end in an empty f level, HSE06 without spin–orbit coupling lay 0 to 1.1 eV above the measured optical gap."}, "notes": ["HSE06's band edges were sought on its k-mesh, at points where the ground state's bands lie at or near their edges, and where its own levels pointed to a narrower gap. So a place that symmetry doesn't fix is usually taken from those bands, and is only rough.", "The change that spin–orbit coupling makes to the gap is from HSE06 made self-consistent with it.", "Coordinates of k are in the reciprocal axes of the conventional cell.", "The remaining notes are on the crystal's structure and ground state.", "Few compounds of Pa have been made, so a missing competing phase is likelier than usual."], "values": {"band_gap_eV": 1.98, "gap_type": "indirect", "valence_top_at": "near k = (0.22, 0.13, 1.16)", "conduction_bottom_at": "zone-boundary point k = (0, 0.5, 1)", "least_direct_gap_eV": 2.07, "least_direct_gap_at": "near k = (0.29, 0, 1.03)", "band_gap_with_spin_orbit_eV": 1.96, "least_direct_gap_with_spin_orbit_eV": 2.04}, "structure": {"cell": {"a": 4.17, "c": 24.366}, "sites": [["Cs", "3a", 0, 0, 0], ["Pa", "3b", 0, 0, 0.5], ["P", "6c", 0, 0, 0.2226]], "relaxed_in": "r²SCAN+rVV10", "starting_structure": "a calculated one from the Alexandria database"}, "ground_state": {"method": "r²SCAN+rVV10", "program": "dft", "energy_above_hull_meV_per_atom": 0, "band_gap_eV": 1.45, "band_gap_with_spin_orbit_eV": 1.34, "magnetic_order": "none"}, "run_times": {"this_property": ["HSE06 single point with band energies, 2 runs (4 atoms): 20 s (32 k-points, bands at 4 k-points) and 94 s (196 k-points, bands at 9 k-points) on 16 vCPUs (Intel Xeon).", "HSE06+SOC single point with band energies (4 atoms, 32 k-points, bands at 4 k-points): 76 s on 16 vCPUs (Intel Xeon).", "Together these used 51 vCPU-minutes."]}}